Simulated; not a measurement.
{"formula": "NaHoSe2", "space_group": "R-3m", "property": "infrared spectrum", "method": {"name": "r²SCAN+rVV10, from the harmonic vibrations at Γ and the Born charges, with the response to a field in r²SCAN", "program": "our DFT code", "known_error": "In our tests of r²SCAN on 200 measured infrared and Raman lines of 41 crystals, half of the frequencies were within 1.6% and nine in ten within 7%, soft ones worst, but no intensity was compared with a measurement; none of those tests used our PAW files with 4f in the core."}, "notes": ["By symmetry, the optical modes are A1g + Eg, seen in Raman spectra alone; and 2A2u + 2Eu, seen in infrared spectra alone.", "Only a few kinds of bond are examined in naming a mode's motion, so it may also stretch others.", "The lines are at their harmonic, transverse frequencies. Stability away from Γ wasn't calculated. Intensities are areas, averaged over directions and for a mole of the formula as it's written. A relative one has the largest as 100, and is null where symmetry forbids the line. Brackets give the direction of the field that is absorbed. Only the main shares of the kinetic energy are given.", "The remaining notes are on the crystal's structure and ground state.", "Ho is calculated as trivalent, with its 4f electrons held in the core, so their moment and levels are left out. Its PAW file is pslibrary's, regenerated with an added f projector that was set by agreement with VASP.", "The gap in r²SCAN+rVV10 is usually too narrow, but the 4f levels that are left out, above all Pr's and Tb's, can really lie inside a wide gap, and make the real one narrower still."], "values": {"infrared_active_lines": 4, "strongest_line_cm-1": 148, "its_intensity_km_per_mol": 507, "total_intensity_km_per_mol": 877, "highest_polar_longitudinal_frequency_cm-1": 227, "lines": [{"frequency_cm-1": 113, "symmetry": "Eu (⊥ c)", "relative_intensity": 30, "raman_active": false, "kinetic_energy": "Ho 44%, Na 35%, Se 20%", "motion": "stretches Ho–Se"}, {"frequency_cm-1": 135, "symmetry": "Eg", "relative_intensity": null, "raman_active": true, "kinetic_energy": "Se 100%"}, {"frequency_cm-1": 148, "symmetry": "Eu (⊥ c)", "relative_intensity": 100, "raman_active": false, "kinetic_energy": "Na 58%, Se 34%", "motion": "stretches Na–Se"}, {"frequency_cm-1": 164, "symmetry": "A2u (∥ c)", "relative_intensity": 43, "raman_active": false, "kinetic_energy": "Na 46%, Se 40%", "motion": "stretches Na–Se"}, {"frequency_cm-1": 171, "symmetry": "A1g", "relative_intensity": null, "raman_active": true, "kinetic_energy": "Se 100%"}, {"frequency_cm-1": 193, "symmetry": "A2u (∥ c)", "relative_intensity": 0, "raman_active": false, "kinetic_energy": "Na 47%, Ho 39%"}]}, "structure": {"cell": {"a": 4.085, "c": 20.578}, "sites": [["Na", "3a", 0, 0, 0], ["Ho", "3b", 0, 0, 0.5], ["Se", "6c", 0, 0, 0.2439]], "relaxed_in": "r²SCAN+rVV10", "starting_structure": "a calculated one from the Materials Project"}, "ground_state": {"method": "r²SCAN+rVV10", "program": "our DFT code", "energy_above_hull_meV_per_atom": 0, "magnetic_order_without_4f_moments": "none"}, "notes_on_the_results": {"notes": ["The Born charges, as means over directions and each element's atoms, are 1.26 for Na, 3.48 for Ho and −2.37 for Se. A line's dipole needn't follow from the mean Born charges, since their principal values run from 1.07 to 1.65 for Na, from 1.96 to 4.25 for Ho and from −2.66 to −1.80 for Se."]}, "run_times": {"this_property": ["Our DFT code, r²SCAN+rVV10 finite-difference Γ-point phonons with their ground state (4 atoms, 108 k-points): 5.1 min on 4 vCPUs (AMD EPYC).", "Our DFT code, r²SCAN DFPT permittivity and Born charges with their ground state (4 atoms, 108 k-points, 864-point k-mesh for the field's response in a reduced basis, 1,176-point k-mesh for the sum of the electric susceptibility): 3.9 min on 4 vCPUs (AMD EPYC).", "Together these used 36 vCPU-minutes."]}}